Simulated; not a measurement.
{"formula": "Cs3Bi5Cu2S10", "space_group": "Pnnm", "property": "relaxed structure and formation energy", "method": {"name": "r²SCAN+rVV10", "program": "dft"}, "notes": ["A learned potential took the relaxation's first steps, and DFT finished it. No distortion of lower symmetry was looked for, except any that an order of spins or orbitals brings, so the crystal may be unstable against one.", "The values with spin–orbit coupling rest on a further run, with no atom moved. All the others leave it out. In our tests on four compounds of Pb, formation energies lay 0.12 eV per atom below measured enthalpies on average without the coupling, and 0.03 below with it.", "The hull is built from a list of measured and predicted phases of these elements, in the same method. Most of those were relaxed by a learned potential and then loosely by DFT, which in a few left the potential's cell as it was.", "In our tests the cohesive energies of 22 transition metals missed by 0.4 eV per atom on average, and a compound carries its elements' errors in proportion.", "Without spin–orbit coupling, which lowers free atoms of Tl, Pb, Bi and Po, the cohesive energy is too high.", "A label such as Cs1 counts that element's sites, in the structure's order.", "The formation energy is relative to bcc Cs, rhombohedral Bi, fcc Cu and orthorhombic S₈.", "Our list of phases has no other structure of this formula, so none was compared.", "Its band edges weren't searched for again with spin–orbit coupling, so its gap with that may be too wide. Its two gaps alone don't show whether spin–orbit coupling has inverted the bands.", "r²SCAN+rVV10 puts Cu's and Ag's filled d levels too high, so such a compound's gap is typically 0.6 to 1.1 eV too narrow, and can close.", "With spin–orbit coupling a gap in r²SCAN+rVV10 is usually too narrow, unless the bands are inverted, so it needn't be nearer the real one than the gap without."], "structure": {"cell": {"a": 15.06, "b": 17.892, "c": 4.058}, "sites": [["Cs", "2a", 0, 0, 0], ["Cs", "4g", 0.4766, 0.2534, 0], ["Bi", "2c", 0, 0.5, 0], ["Bi", "4g", 0.2559, 0.608, 0], ["Bi", "4g", 0.2886, 0.9099, 0], ["Cu", "4g", 0.2192, 0.2608, 0], ["S", "4g", 0.0961, 0.3646, 0], ["S", "4g", 0.1374, 0.1513, 0], ["S", "4g", 0.2073, 0.7779, 0], ["S", "4g", 0.3216, 0.4714, 0], ["S", "4g", 0.3852, 0.0579, 0]], "relaxed_in": "r²SCAN+rVV10", "before_relaxation": {"source": "a measured one from the Crystallography Open Database", "space_group": "Pnnm", "cell": {"a": 15.041, "b": 17.994, "c": 4.097}, "sites": [["Cs", "2a", 0, 0, 0], ["Cs", "4g", 0.4777, 0.2525, 0], ["Bi", "2c", 0, 0.5, 0], ["Bi", "4g", 0.2564, 0.6047, 0], ["Bi", "4g", 0.2883, 0.9085, 0], ["Cu", "4g", 0.2195, 0.2602, 0], ["S", "4g", 0.097, 0.3652, 0], ["S", "4g", 0.1379, 0.1499, 0], ["S", "4g", 0.2063, 0.7807, 0], ["S", "4g", 0.3224, 0.4712, 0], ["S", "4g", 0.3855, 0.0603, 0]]}}, "values": {"formation_energy_eV_per_atom": -0.725, "energy_above_hull_meV_per_atom": 2, "cohesive_energy_eV_per_atom": 3.43, "band_gap_eV": 0.71, "gap_is_direct": true, "least_direct_gap_eV": 0.71, "density_g_per_cm3": 5.74, "volume_Å3_per_atom": 27.34, "magnetic_order": "none", "formation_energy_with_spin_orbit_eV_per_atom": -0.644, "band_gap_with_spin_orbit_eV": 0.32, "least_direct_gap_with_spin_orbit_eV": 0.33, "dimensions_of_bonding": 3, "is_polar": false, "nearest_neighbours_Å": {"Cu–S": 2.32, "Bi–S": 2.64, "Cs–S": 3.4}, "neighbours": {"Cs1": "6 S (4 at 3.40 and 2 at 3.41 Å)", "Cs2": "7 S at 3.44 to 3.76 Å", "Bi1 and Bi3": "6 S at 2.66 to 3.02 Å [BiS₆ octahedron, uneven bonds, angles 87 to 94°]", "Bi2": "6 S (3 at 2.64 to 2.70 and 3 at 3.07 to 3.13 Å)", "Cu": "4 S (1 at 2.32, 2 at 2.33 and 1 at 2.62 Å) [CuS₄ tetrahedron, uneven bonds, angles 103 to 121°]", "S1": "1 Cu at 2.62 Å, 3 Bi (2 at 2.79 and 1 at 2.82 Å) and 2 Cs at 3.44 Å", "S2": "1 Cu at 2.32 Å, 2 Bi at 2.70 Å and 3 Cs (1 at 3.41 and 2 at 3.59 Å)", "S3": "2 Cu at 2.33 Å (121° apart), 2 Bi at 2.66 and 3.13 Å and 2 Cs at 3.46 Å", "S4": "3 Bi (1 at 2.64 and 2 at 2.84 Å) and 2 Cs at 3.40 Å", "S5": "5 Bi (2 at 2.86, 1 at 3.02 and 2 at 3.07 Å) and 1 Cs at 3.76 Å"}, "shortest_distances_of_other_pairs_Å": {"Bi–Cu": 3.35, "Cs–Cu": 3.88}, "lowest_mixture_of_other_formulas": [{"formula": "Cs2Bi4S7", "space_group": "P2_1/m", "share_of_atoms": 0.65, "formation_energy_eV_per_atom": -0.772, "structure_is_by_analogy": true}, {"formula": "Cs4Bi9Cu3S17", "space_group": "P2_1/m", "share_of_atoms": 0.183, "formation_energy_eV_per_atom": -0.679, "structure_is_from": "OQMD"}, {"formula": "CsCu2S2", "space_group": "I4/mmm", "share_of_atoms": 0.139, "formation_energy_eV_per_atom": -0.726, "structure_is_by_analogy": true}, {"formula": "Cu", "share_of_atoms": 0.028}], "energy_above_that_mixture_meV_per_atom": 2}, "measured": ["Measured at an unlisted temperature: a = 15.041 Å, b = 17.994 Å and c = 4.097 Å (Yang et al., Journal of Solid State Chemistry 155, 243, 2000; COD 1527009). The relaxed volume is 1.4% smaller. In the measured cell, the relaxed fractional coordinates put every atom within 0.06 Å of its measured place.", "Measured: volume 27.72 Å³/atom (diffraction)."], "notes_on_the_results": {"notes": ["Through its 6 S, Bi1 shares edges with 8 Bi, and corners with 4 Bi (Bi–S–Bi 173°) and 2 Cu. Through its 6 S, Bi2 shares edges with 5 Bi and 2 Cu, and corners with 3 Bi (Bi–S–Bi 139 to 173°). Through its 6 S, Bi3 shares edges with 6 Bi and 2 Cu, and a corner with 1 Bi (Bi–S–Bi 139°). Through its 4 S, Cu shares edges with 4 Bi, and corners with 1 Bi and 2 Cu (Cu–S–Cu 121°). That count leaves out Cs.", "The relaxed crystal is itself among the listed phases, one from the Materials Project, and the Materials Project or the COD lists a sample in its space group.", "No moments survive from a start with parallel spins.", "The band gap is direct, at a point near k = (0.39, 0, 0). Here k is in the reciprocal axes of the conventional cell."], "on_the_method": {"known_error": "On compounds with a large volume per atom in our tests, it missed measured formation enthalpies by 0.06 eV per atom and volumes by 1.7% on average. Its competing phases and elements may have used any of our builds. Put on one zero, their energies agreed within 0.13 meV per atom in nine of ten, but about one magnetic run in fifty ended in another state."}}, "run_times": {"relaxation_and_ground_state": ["The learned potential PET-MAD, first guess at the structure, which DFT may not use (40 atoms): 17 s on 4 vCPUs (AMD EPYC).", "r²SCAN+rVV10 single point, 4 runs (40 atoms): from 15 s (8 k-points, spin-polarised) to 20 s (40 k-points) on 16 vCPUs (AMD EPYC), summing to 69 s.", "r²SCAN+rVV10 relaxation (40 atoms, 16 k-points, 8 steps): 36 s on 16 vCPUs (AMD EPYC).", "r²SCAN+rVV10 single point with band energies, 3 runs (40 atoms, 24 k-points): from 20 s (bands at 10 k-points) to 43 s (bands at 68 k-points) on 16 vCPUs (AMD EPYC), summing to 86 s.", "r²SCAN+rVV10+SOC single point with band energies (40 atoms, 12 k-points, bands at 12 k-points): 81 s on 16 vCPUs (AMD EPYC).", "Together these used 74 vCPU-minutes."]}}